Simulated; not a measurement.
{"formula": "NaIn(TeO3)2", "space_group": "Pbca", "property": "relaxed structure and ground state", "method": {"name": "r²SCAN+rVV10", "program": "dft", "spin_orbit_shift_from": {"band gap": "r²SCAN+rVV10+SOC", "formation energy": "r²SCAN+rVV10+SOC"}, "in_general": "The crystal is relaxed with density functional theory in a plane-wave PAW code, using r²SCAN+rVV10, with spin. That is r²SCAN, a meta-GGA functional, with the nonlocal rVV10 term for dispersion forces. DFT starts from a learned potential's guess (PET-MAD or PET-OMat) where that lies near the starting structure, and from the starting structure too where the guess goes far. A few collinear magnetic orders are tried wherever a moment survives, and the relaxation keeps the starting symmetry unless such an order lowers it. All this is at 0 K, for perfectly ordered crystals, without zero-point energy, spin–orbit coupling or a Hubbard U."}, "values": {"volume_Å3_per_atom": 14.79, "density_g_per_cm3": 5.49, "formation_energy_eV_per_atom": -1.507, "cohesive_energy_eV_per_atom": 4.1, "band_gap_eV": 3.49, "least_direct_gap_eV": 3.49, "formation_energy_with_spin_orbit_eV_per_atom": -1.496, "band_gap_with_spin_orbit_eV": 3.45, "magnetic_order": "none"}, "structure": {"cell": {"a": 8.202, "b": 13.553, "c": 10.645}, "sites": [["Na", "8c", 0.1097, 0.1411, 0.2659], ["In", "8c", 0.2066, 0.0134, 0.0025], ["Te", "8c", 0.0325, 0.0832, 0.7191], ["Te", "8c", 0.1507, 0.7442, 0.0165], ["O", "8c", 0.0018, 0.5139, 0.6271], ["O", "8c", 0.0984, 0.7326, 0.6835], ["O", "8c", 0.1031, 0.5328, 0.1341], ["O", "8c", 0.1573, 0.1686, 0.0458], ["O", "8c", 0.1859, 0.5576, 0.8294], ["O", "8c", 0.2364, 0.1391, 0.4727]], "relaxed_in": "r²SCAN+rVV10", "starting_structure": "a measured one from the Crystallography Open Database", "before_relaxation": {"space_group": "Pbca", "cell": {"a": 8.265, "b": 13.568, "c": 10.673}, "sites": [["Na", "8c", 0.1225, 0.145, 0.2648], ["In", "8c", 0.2052, 0.013, 0.0023], ["Te", "8c", 0.0307, 0.0799, 0.7187], ["Te", "8c", 0.1513, 0.7446, 0.0192], ["O", "8c", 0.0008, 0.5136, 0.6263], ["O", "8c", 0.1062, 0.7336, 0.6857], ["O", "8c", 0.1076, 0.533, 0.1338], ["O", "8c", 0.1596, 0.1678, 0.0417], ["O", "8c", 0.1824, 0.5548, 0.8313], ["O", "8c", 0.2391, 0.139, 0.4761]]}}, "measured": ["Measured at 298 K: a = 8.265 Å, b = 13.568 Å and c = 10.673 Å (Bae et al., Inorganic Chemistry, 2014; COD 4341254). The relaxed volume is 1.1% smaller. In the measured cell, the relaxed fractional coordinates put every atom within 0.12 Å of its measured place."], "notes_on_the_results": {"notes": ["Relaxed NaIn(TeO₃)₂: space group Pbca, 80 atoms in the primitive cell, 14.79 Å³ per atom, 5.49 g/cm³", "Neighbours: Na has 8 O at 2.40 to 3.11 Å. In has 6 O at 2.11 to 2.20 Å [InO₆ octahedron, angles 77 to 103°]. Te1 and Te2 have 3 O at 1.86 to 1.91 Å [TeO₃ trigonal pyramid]. O1 has 1 Te at 1.91 Å, 2 In at 2.17 and 2.20 Å and 1 Na at 2.72 Å. O2 has 1 Te at 1.86 Å and 2 Na at 2.48 and 3.07 Å. O3 has 1 Te at 1.90 Å, 1 In at 2.11 Å (Te–O–In 116°) and 2 Na at 2.52 and 3.11 Å. O4 and O6 have 1 Te at 1.89 to 1.90 Å, 1 In at 2.14 to 2.19 Å and 1 Na at 2.40 to 2.43 Å. O5 has 1 Te at 1.90 Å, 1 In at 2.13 Å (Te–O–In 133°) and 1 Na at 2.85 Å. The shortest Na–Te distance is 3.26 Å, Na–In 3.39 Å and In–In 3.41 Å.", "Formation energy: −1.507 eV per atom, from bcc Na (space group Im-3m), fcc In (space group Fm-3m), trigonal Te (space group P3_121) and O₂ molecules.", "Magnetism: no moments survive from a start with parallel spins.", "Band gap (r²SCAN+rVV10): 3.49 eV, direct, at Γ.", "Band gap in r²SCAN+rVV10, with spin–orbit coupling: 3.45 eV, against 3.49 eV without it. With it the gap is direct, or nearly so.", "In r²SCAN+rVV10 the coupling raises the formation energy by 0.011 eV per atom, to −1.496."]}, "run_times": {"this_calculation": ["The learned potential PET-MAD, first guess at the structure, which DFT may not use (80 atoms): 17 s on 4 vCPUs (AMD EPYC).", "r²SCAN+rVV10 single point, 3 runs (80 atoms): from 17 s (8 k-points) to 1.9 min (36 k-points) on 16 vCPUs, summing to 2.8 min.", "r²SCAN+rVV10 relaxation (80 atoms, 12 k-points, 10 steps): 66 s on 16 vCPUs (AMD EPYC).", "r²SCAN+rVV10 single point with band energies, 2 runs (80 atoms, 12 k-points): 26 s (bands at 5 k-points) and 52 s (bands at 52 k-points) on 16 vCPUs (AMD EPYC).", "r²SCAN+rVV10+SOC single point with band energies (80 atoms, 8 k-points, bands at 10 k-points): 1.8 min on 16 vCPUs (Intel Xeon).", "Together these used 1.9 vCPU-hours."]}}